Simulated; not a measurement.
{"series": "The residual resistivity of amorphous Ni–Al–O with about 25 at.% O", "what_changes": "the share of Al, in place of Ni", "about": "These values are gathered from the members' own records, and the series may have further members that aren't given here. A pair of members is compared in the methods that have both. The methods disagree on it if two put it in opposite orders, each by more than any stated margin, and it's otherwise too close to tell if one is within that margin. Signs are counted likewise. A percentage is null where the mean size is within the margin. Agreement between methods doesn't show that they're right.", "quantities": [{"quantity": "the residual resistivity, in µΩ·cm", "methods_and_checks": ["The Kubo–Greenwood formula on plane-wave DFT in VASP, with our own extrapolation from an added scattering rate η to none, in three glasses of about 140 atoms that a learned potential quenched, with their atoms at rest after relaxations by a learned potential and then PBEsol. The cells' scatter leaves a value unsure by several per cent or more, in all the methods alike, so close members' order is unsure. We haven't tested the size of the glass's cell, or the speed of its quench. This method missed its lab check on glasses. r²SCAN (or PBEsol, for one with moments) was off by a factor of 1.5 on average, where our limit for passing is 1.35, against the measured resistivities of 14 amorphous alloys of transition metals with Si, Al or N. It was too low for 12 of them, and sevenfold too low for the richest in Si. It also put two of Ti with Si in the wrong order, among three pairs that differ only in composition. All were of two elements, only one had N, and none had Cu, Ru, Rh, Ir, B, C, O or two transition metals."], "members": [{"member": "15.0 at.% Al", "note": "In r²SCAN the cells have so few levels near the Fermi level, in one spin, that the extrapolation is doubtful. Its moments began parallel, and its electrons' spins never flip. Unaligned moments or spin–orbit coupling could raise the value. r²SCAN tends to overestimate metals' moments. Its elements have begun to part, on the scale of the whole cell, so the value may depend on the cell's size.", "PBEsol": 182.0, "r²SCAN": 201.0, "LDA": 203.0}, {"member": "30.0 at.% Al", "note": "Its moments began parallel, and its electrons' spins never flip. Unaligned moments or spin–orbit coupling could raise the value. r²SCAN tends to overestimate metals' moments. Its elements have begun to part, on the scale of the whole cell, so the value may depend on the cell's size.", "PBEsol": 227.0, "r²SCAN": 231.0, "LDA": 227.0}, {"member": "45.0 at.% Al", "note": "Its elements have begun to part, on the scale of the whole cell, so the value may depend on the cell's size.", "r²SCAN": 264.0, "PBEsol": 250.0, "LDA": 246.0}], "agreement": {"margin": 10.0, "all methods": {"on_each_member's_sign": {"agree": 3, "disagree": 0}, "on_each_pair's_order": {"agree": 3, "disagree": 0}}, "r²SCAN against PBEsol": {"on_each_member's_sign": {"agree": 3, "disagree": 0}, "on_each_pair's_order": {"agree": 3, "disagree": 0}, "mean_difference": 12.3, "mean_absolute_difference_as_percent_of_the_mean_size": 5.6, "mean_absolute_difference_in_changes_between_members_as_percent_of_their_mean_size": 22.1}, "LDA against PBEsol": {"on_each_member's_sign": {"agree": 3, "disagree": 0}, "on_each_pair's_order": {"agree": 3, "disagree": 0}, "mean_difference": 5.67, "mean_absolute_difference_as_percent_of_the_mean_size": 3.8, "mean_absolute_difference_in_changes_between_members_as_percent_of_their_mean_size": 36.8}}}]}